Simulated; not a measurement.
{"step": "CH3C(CH)(CH2)NH2* → CH3C(C)(CH2)NH2* + H*", "face": "Pt(111)", "about": "Part of a network of reactions for the thermal atomic layer deposition of Pt on itself. The slab was cut from the crystal at rev-vdW-DF2's lattice (a = 3.954 Å), and is 6.8 Å thick, with its lowest 50% of atoms held. In rev-vdW-DF2's tests of this slab with Cl, CO and an adatom, a finer k-mesh than the energies' moved an energy of adsorption by up to 0.02 eV (1.5%), a wider cell (where the site was the same) by 0.03 eV (1.7%), and more held layers by 0.04 eV (2.7%), where the percentages are of those energies' mean size.", "method": "Plane-wave PAW DFT in our DFT code. rev-vdW-DF2 made the structures and vibrations, from starts that learned potentials proposed, and r²SCAN+rVV10, optB88-vdW and RPBE are single points on those structures. optB88-vdW is close kin to rev-vdW-DF2, so their agreement shows little, and RPBE has no dispersion, so it binds large fragments too weakly. A star marks what is adsorbed. Each fragment is alone in its cell on a clean face, where a film that grows is crowded and rough. Energies are electronic, with no zero-point energy unless they say so. The slab is Pt76, with its lowest 38 atoms held, in a cell of 1.29 nm² by 25 Å, with a dipole correction. Its k-mesh is 2×2 shifted for structures and 3×3 shifted for energies, which are extrapolated from a Gaussian smearing of 0.2 eV. Each energy had a search for lower electronic states. rev-vdW-DF2's also tested for a magnet, and the other methods have spin only where it found one. Wavenumbers are with the slab held still, so by the reduced mass the stretch of a bond to one of its atoms is too low, by up to about half where that atom is much the lighter. Reactants and products are each at their lowest found, and apart, from runs that aren't among those timed here. Atoms count as bonded within 1.22 times the sum of their covalent radii plus 0.1 Å, and hollows of different stacking aren't told apart.", "search": "The learned potential PET-MAD began 18 scans and 40 guesses with the bonds half made, and refined the lowest, which it also tried at 24 other places. Another learned potential climbed from 32 copies of the lowest tops. DFT tried 2 of the lowest paths, and a lower one may exist. Moves between sites and conformers are taken to be faster than the step. One calculator jumped between all these structures, which is the likely cause of any warning on its trajectory's energy.", "known_errors": ["Against 15 barriers of small molecules on Ru, Rh, Ir and NiAl, derived from measurements (three are those of functionals that match molecular beams, one of them RPBE), the mean absolute error was 0.41 eV (46% of the mean size) in rev-vdW-DF2, 0.50 (55%) in r²SCAN+rVV10, 0.35 (39%) in optB88-vdW and 0.16 (18%) in RPBE. On average rev-vdW-DF2 put the 7 from the gas 0.56 eV (77%) too low, the 5 splittings on the surface 0.29 eV (31%) too low and the 3 recombinations 0.28 eV (22%) too high. In rev-vdW-DF2, 29 differences between them of over 0.2 eV (0.87 on average) were 58% off, and 86% had the right sign. So rev-vdW-DF2 missed our pass mark (0.2 eV and 25%, with differences under 50% off and 85% right in sign). RPBE met it. Trends between faces are barely tested. No measured case had a halogen, a precursor or a large ligand, or was on Mo or a silicide.", "A random 162 steps were searched again on PET-MAD alone, about three times as hard and from another seed. In rev-vdW-DF2 its top was over 0.1 eV lower (about 14% of a typical barrier) in 24, and that much higher in 11. Only 10 of the lower ones were converged saddles that lead to the products, and those were at most 0.5 eV lower.", "As a test of the program alone, VASP made r²SCAN+rVV10 single points on the same structures for 1099 steps of smaller fragments without spin. Its barriers differed from our DFT code's by a mean 0.004 eV (0.6% of their mean size), and by at most 0.03."], "outcome": "The top is a saddle that was converged on DFT's forces, with a negative curvature along its mode. DFT relaxations from its two sides gave the structures before and after it. Those could stop at 0.05 eV/Å, so either may be a shelf and no true minimum.", "top_above_the_reactants_eV": {"rev-vdW-DF2": 0.72, "r²SCAN+rVV10": 0.66, "optB88-vdW": 0.85, "RPBE": 0.83, "range": "0.19 eV, 25% of their mean size (0.19 eV without RPBE)"}, "reaction_energy_eV": {"rev-vdW-DF2": 0.03, "r²SCAN+rVV10": -0.07, "optB88-vdW": 0.15, "RPBE": 0.11, "range": "0.22 eV, of values near zero (0.22 eV without RPBE)", "signs": "differ"}, "rates": {"about": "By transition-state theory, at kT/h over the highest in free energy of the top and the two sides, with no tunnelling, diffusion or count of equivalent paths. Where two fragments meet, a constant is per site, and is to be multiplied by both coverages. The adsorbate's atoms vibrate harmonically on a rigid slab, with imaginary modes and those under 50 cm⁻¹ raised to that, which understates the entropy of what is loosely bound.", "°C": [200, 300, 400], "forward": {"rev-vdW-DF2_zero_point_change_to_the_top_eV": -0.16, "rev-vdW-DF2_prefactor_over_the_top_at_300_°C_per_s": "1.6e+13", "log10_rate_constant_per_s": {"rev-vdW-DF2": [7.2, 8.3, 9.1], "r²SCAN+rVV10": [7.8, 8.8, 9.5], "optB88-vdW": [5.7, 7.1, 8.1], "RPBE": [6.0, 7.3, 8.3], "range": [2.1, 1.7, 1.4], "range_without_RPBE": [2.1, 1.7, 1.4]}}, "backward": {"rev-vdW-DF2_zero_point_change_to_the_top_eV": 0.01, "rev-vdW-DF2_prefactor_over_the_top_at_300_°C_per_s": "8.3e+12", "log10_rate_constant_per_s": {"rev-vdW-DF2": [5.4, 6.8, 7.7], "r²SCAN+rVV10": [4.9, 6.3, 7.3], "optB88-vdW": [5.3, 6.7, 7.6], "RPBE": [5.1, 6.5, 7.5], "range": [0.5, 0.5, 0.4], "range_without_RPBE": [0.5, 0.5, 0.4]}}}, "in_rev-vdW-DF2": {"apart": {"CH3C(CH)(CH2)NH2*": "C to 2 Pt; C to 1 Pt; N to 1 Pt", "CH3C(C)(CH2)NH2*": "C to 3 Pt; C to 1 Pt; N to 1 Pt", "H*": "H to 3 Pt"}, "along_the_path": {"before": {"eV_against_the_top_on_the_structures_mesh": -0.54, "parting_C1–H2_Å": 1.1, "bonded": "C to 2 Pt; C to 1 Pt; N to 1 Pt"}, "top": {"eV_against_the_top_on_the_structures_mesh": 0.0, "parting_C1–H2_Å": 1.5, "bonded": "C to 3 Pt; H to 1 Pt; C to 1 Pt; N to 1 Pt"}, "after": {"eV_against_the_top_on_the_structures_mesh": -0.54, "parting_C1–H2_Å": 2.59, "bonded": "C to 3 Pt; H to 1 Pt; C to 1 Pt; N to 1 Pt"}}, "at_the_top": {"bonds_to_the_slab_Å": {"C1–Pt(s)": [1.96, 2.09, 2.15], "H2–Pt(s)": [1.65], "C4–Pt(s)": [2.1], "N11–Pt(s)": [2.19]}, "own_bonds_Å": {"C1–C3": 1.55, "C3–C4": 1.52, "C3–C7": 1.52, "C3–N11": 1.52}, "bader_charge_e": 0.05, "bader_charges_e": {"C1": -0.25, "C3": 0.32, "C4": -0.07, "C7": 0.01, "N11": -0.9}, "work_function_eV": {"clean": 5.95, "with_it": 4.64}, "d_band_centre_of_the_bonded_atoms_when_clean_eV": -2.18, "largest_move_of_a_slab_atom_Å": 0.27, "wavenumbers_cm-1": "779i 136 148 153 234 253 309 371 410 474 509 530 594 619 657 749 775 871 896 977 1007 1025 1061 1132 1176 1251 1356 1402 1429 1440 1548 1897 2932 2967 3004 3015 3047 3309 3392", "structure_Å": "C1 0.00 0.00 1.15; H2 1.37 0.16 1.74; C3 -0.84 0.28 2.42; C4 -0.96 1.78 2.22; H5 -0.10 2.34 2.62; H6 -1.91 2.24 2.53; C7 -0.29 -0.23 3.74; H8 0.69 0.23 3.94; H9 -0.16 -1.32 3.71; H10 -0.96 0.04 4.57; N11 -2.22 -0.31 2.17; H12 -2.90 0.13 2.79; H13 -2.20 -1.32 2.37; Pt(s) -0.41 -1.52 -0.02; Pt(s) -0.79 1.65 0.13; Pt(s) 1.89 0.32 0.19; Pt(s) -2.95 -0.21 0.11"}}, "run_times": ["a search for a fragment's poses with the learned potential PET-MAD (89 atoms): 721 s on 16 vCPUs (Intel Xeon).", "a search for a step's saddles with the learned potential PET-MAD (89 atoms): 1,228 s on 16 vCPUs (Intel Xeon).", "rev-vdW-DF2 search for a saddle and its ends in our DFT code, with the learned potential PET-MAD choosing the steps (89 atoms): 1,385 s on 16 vCPUs (Intel Xeon).", "rev-vdW-DF2 relaxation of a slab in our DFT code (76 atoms): 85 s on 16 vCPUs (Intel Xeon).", "rev-vdW-DF2 single point on a slab in our DFT code, with a search for lower electronic states, 3 runs (76 to 89 atoms): 26 to 1,492 s each on 16 vCPUs (AMD EPYC, Intel Xeon).", "r²SCAN+rVV10 single point on a slab in our DFT code, with a search for lower electronic states, 2 runs (76 to 89 atoms): 201 to 268 s each on 16 vCPUs (AMD EPYC).", "optB88-vdW single point on a slab in our DFT code, with a search for lower electronic states, 2 runs (76 to 89 atoms): 91 to 106 s each on 16 vCPUs (AMD EPYC).", "RPBE single point on a slab in our DFT code, with a search for lower electronic states, 2 runs (76 to 89 atoms): 66 to 88 s each on 16 vCPUs (AMD EPYC, Intel Xeon).", "searches for saddles and their ends with a learned potential, and not DFT (89 atoms): 9 s on one shared H100.", "rev-vdW-DF2 force constants of an adsorbate by finite differences in our DFT code, 3 runs (89 atoms): 555 to 714 s each on 16 vCPUs (AMD EPYC)."]}